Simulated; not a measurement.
{"material": "amorphous SiO₂/largely crystalline HfO₂ with an oxide layer of 50% Li and 50% P", "family": "dipole layers between amorphous silica and largely crystalline hafnia", "design": {"dopant": "Li", "codopant": "P", "share": 50}, "added_cations_1e14_per_cm2": {"Li": 3.63, "P": 3.63}, "method": "Learned potentials made this structure. NEP89 quenched the two films, and PET-MAD relaxed them, and then, with every mass set to 25 u, melted the middle of the stack at 5000 K, held it at 3200 K for 4.5 ps, cooled it to 1400 K in 9 ps and then to 100 K, and relaxed it. r²SCAN at 500 eV (PAW, Γ point, dipole correction) then relaxed it for up to 12 steps, towards 0.12 eV/Å. Atoms tagged 0 stayed where the potentials put them, and those tagged 2 moved as one body. The undoped stacks' and crystalline oxides' values were calculated beforehand in the DFT code, with the same PAW files. A threshold shift is the vacuum step of a blank, which is the same stack with a layer of HfO₂, less this stack's. In trials with P alone, no chain of bonds joined the silica to the hafnia in 3 of 16 cells. The shift of such a cell is that of two separate faces with the oxide between them, and not of a bonded gate stack.", "check_against_measurements": "This method missed its check: for six elements, differences between mean shifts were 0.32 V off, where 0.25 was allowed and predicting no change gives 0.44. That supports a large change's direction, and not its size. The other quantities are unchecked. No measured shift was compared for Li. No measured shift was compared for P.", "limits": "There is no silicon channel, gate metal or fixed charge, and the layer was put at the interface by hand. The potentials have no explicit long-range electrostatics. PET-MAD's energies favour large dipoles more than r²SCAN's do, so it probably exaggerates differences between layers. The slab's free faces can set its gap. The melt's height is fixed by an assumed volume for each oxide, which the added thickness mostly repeats.", "note": "This is one small glass. Its step scatters from glass to glass by 0.6 to 1.2 V, depending on the layer, so only the mean of many is a prediction. A state's shares are as the DFT code divides it among the atoms, and another division would give other shares.", "zero_of_the_shifts": "The blank only adds HfO₂ to HfO₂, which should shift nothing, yet its vacuum step lies 0.26 ± 0.05 V from that of the stack with no layer, for an unknown cause. So the zero of these shifts is unsure by about that much, and those from the blank were mostly more negative than the measured ones.", "threshold_shift_of_all_cells_V": {"mean": -0.717, "standard_error": 0.1, "cells": 127, "mean_from_the_stack_with_no_layer": -0.445}, "r2SCAN": {"vacuum_step_hafnia_less_silica_eV": 0.551, "slab_gap_eV": 3.444, "highest_filled_state_shares": {"O": 0.95, "Si": 0.0, "Hf": 0.05, "Li": 0.0, "P": 0.0}, "lowest_empty_state_shares": {"O": 0.69, "Si": 0.24, "Hf": 0.0, "Li": 0.06, "P": 0.0}, "threshold_shift_V": -2.254, "largest_force_left_eV_per_angstrom": 0.044, "dopants": {"Li": {"effective_coordination_number": 2.28, "oxygen_bond_angstrom": 1.884, "share_of_its_oxygens_on_Si": 0.5, "share_of_its_oxygens_on_Hf": 0.25}, "P": {"effective_coordination_number": 3.91, "oxygen_bond_angstrom": 1.533, "share_of_its_oxygens_on_Si": 0.33, "share_of_its_oxygens_on_Hf": 0.47}}, "Si_O_Si_bridges": 44, "oxygens_on_one_Si": 8, "O_O_bonds": 0}, "structure_from_the_learned_potentials": {"cell_angstrom": [10.5, 10.5, 29.0], "elements": "O O O O O Si Si Si Si O Si Si O O O O O O O O Si Si O O Si Si O O O O Si O O Si Si O O Si O O Si Si Si Si O Si O O O O O O Si Si O O O Si O O O O O Si O O O O O Si O O Hf O Hf Hf Hf Hf O O O O O O O O O O O Hf O O O O O O O O O O O O O O Hf Hf Hf O O O O O Hf Hf Hf O O O O O Hf Hf Hf Hf Hf Hf O Hf O Hf Hf O O O O O Hf Hf O O Hf O O O O Li O O Li P O P O O O O O P Li P Li O O O", "tags": "01101001111001001110010101100011110000111111101110000111000000000011100122111121112121122122212112121221121221212121121212212222112211112122211211111111111111111111", "positions_angstrom": [[1.5, 6.109, 8.635], [10.29, 1.79, 11.702], [9.968, 9.608, 11.98], [9.453, 1.032, 5.308], [9.986, 6.972, 12.386], [4.208, 8.184, 6.313], [9.647, 2.476, 6.103], [9.796, 5.639, 13.296], [0.183, 8.165, 11.55], [3.765, 9.337, 10.647], [8.115, 4.708, 9.502], [3.072, 6.487, 8.502], [7.533, 4.379, 8.004], [9.771, 4.301, 12.443], [8.498, 3.562, 5.69], [2.8, 2.696, 7.627], [2.306, 1.598, 9.945], [1.067, 3.764, 10.65], [4.105, 7.406, 12.547], [9.347, 2.106, 7.666], [7.524, 4.675, 6.418], [10.116, 3.339, 11.205], [7.769, 8.031, 7.747], [3.735, 3.902, 10.073], [6.704, 9.218, 7.777], [0.038, 6.695, 8.929], [8.401, 8.076, 14.461], [3.265, 4.152, 5.543], [8.193, 6.123, 6.034], [9.105, 8.671, 5.507], [2.568, 3.076, 10.682], [5.75, 2.509, 12.491], [9.122, 0.39, 9.804], [6.376, 1.026, 12.32], [9.963, 10.041, 5.82], [0.976, 9.902, 5.3], [5.645, 8.907, 6.592], [2.952, 1.328, 8.492], [5.785, 0.42, 10.98], [3.017, 2.773, 12.26], [4.8, 6.386, 13.62], [3.297, 7.898, 11.25], [9.362, 0.531, 11.379], [4.373, 3.292, 12.953], [9.472, 5.613, 9.392], [2.338, 2.895, 6.071], [7.989, 0.802, 12.222], [3.573, 6.813, 10.045], [6.384, 6.884, 13.476], [3.351, 7.867, 7.666], [0.69, 3.065, 5.938], [9.98, 10.101, 7.442], [4.397, 5.188, 6.181], [4.908, 10.173, 9.882], [5.926, 9.044, 9.211], [4.658, 4.889, 12.932], [5.934, 4.643, 5.978], [2.359, 10.478, 5.915], [3.961, 5.355, 7.75], [3.424, 9.337, 5.493], [2.252, 0.192, 7.547], [2.692, 1.472, 5.321], [4.458, 0.77, 8.756], [8.807, 7.499, 6.64], [10.143, 7.243, 7.503], [4.354, 6.725, 5.566], [10.448, 7.935, 9.974], [8.787, 3.387, 10.236], [6.956, 5.504, 10.242], [9.003, 0.622, 8.223], [7.481, 0.161, 7.794], [1.775, 8.127, 11.763], [4.034, 5.07, 23.271], [5.184, 3.319, 23.696], [8.315, 8.52, 19.547], [5.789, 10.07, 18.167], [2.931, 1.514, 19.623], [0.568, 7.038, 18.154], [10.433, 3.329, 23.7], [1.625, 10.385, 20.1], [8.376, 5.624, 14.095], [1.558, 3.123, 20.033], [2.741, 3.326, 23.647], [1.2, 5.043, 18.52], [5.504, 5.07, 21.882], [9.398, 10.309, 19.867], [9.811, 8.717, 17.849], [5.503, 8.572, 21.879], [10.43, 10.328, 23.695], [0.388, 10.328, 18.486], [7.988, 10.326, 23.645], [8.03, 8.576, 21.688], [5.504, 1.573, 21.877], [9.249, 3.55, 19.239], [2.739, 10.323, 23.642], [5.785, 4.054, 16.098], [4.09, 6.667, 19.814], [2.783, 1.578, 21.687], [7.988, 0.047, 15.227], [2.781, 8.577, 21.683], [1.72, 1.476, 18.011], [5.181, 10.322, 23.692], [5.178, 6.82, 23.695], [7.006, 6.942, 20.138], [5.19, 6.455, 17.064], [1.369, 10.328, 22.169], [5.607, 3.467, 18.328], [8.032, 5.074, 21.69], [10.429, 6.825, 23.696], [5.997, 0.082, 13.618], [7.987, 6.829, 23.645], [7.246, 8.784, 17.908], [6.622, 3.322, 22.17], [8.205, 1.576, 19.483], [1.372, 3.329, 22.171], [4.142, 10.375, 19.342], [9.41, 6.701, 19.369], [8.033, 1.578, 21.689], [6.864, 10.279, 19.991], [7.991, 3.326, 23.647], [2.929, 5.08, 19.561], [4.031, 8.571, 23.268], [9.282, 8.575, 23.273], [8.032, 5.235, 19.605], [6.618, 6.822, 22.171], [9.285, 5.075, 23.274], [2.737, 6.827, 23.638], [4.037, 1.572, 23.271], [4.656, 8.236, 17.871], [0.455, 3.153, 18.21], [6.62, 10.324, 22.17], [0.253, 8.577, 21.883], [4.108, 3.195, 19.631], [6.854, 3.349, 20.026], [1.617, 6.974, 20.005], [4.07, 4.97, 17.827], [9.285, 1.578, 23.274], [3.211, 8.409, 19.536], [0.255, 1.581, 21.884], [2.782, 5.072, 21.685], [1.367, 6.826, 22.167], [6.664, 1.576, 18.138], [6.343, 1.906, 15.2], [0.253, 5.076, 21.881], [6.96, 6.7, 15.931], [5.144, 4.931, 10.276], [9.814, 6.002, 16.652], [0.652, 3.907, 16.244], [8.428, 8.694, 16.432], [6.535, 0.337, 15.094], [9.673, 1.44, 17.99], [0.554, 5.418, 15.95], [4.402, 6.481, 15.153], [4.126, 2.85, 14.525], [6.633, 5.235, 18.165], [0.492, 5.56, 14.375], [5.602, 10.168, 16.055], [7.529, 6.863, 14.55], [6.842, 7.273, 9.86], [5.104, 2.773, 15.713], [8.772, 9.685, 13.773], [1.814, 8.705, 18.098], [1.672, 6.358, 16.392], [4.444, 2.173, 16.929]]}, "structure_after_r2SCAN": {"cell_angstrom": [10.5, 10.5, 29.0], "elements": "O O O O O Si Si Si Si O Si Si O O O O O O O O Si Si O O Si Si O O O O Si O O Si Si O O Si O O Si Si Si Si O Si O O O O O O Si Si O O O Si O O O O O Si O O O O O Si O O Hf O Hf Hf Hf Hf O O O O O O O O O O O Hf O O O O O O O O O O O O O O Hf Hf Hf O O O O O Hf Hf Hf O O O O O Hf Hf Hf Hf Hf Hf O Hf O Hf Hf O O O O O Hf Hf O O Hf O O O O Li O O Li P O P O O O O O P Li P Li O O O", "tags": "01101001111001001110010101100011110000111111101110000111000000000011100122111121112121122122212112121221121221212121121212212222112211112122211211111111111111111111", "positions_angstrom": [[1.5, 6.109, 8.635], [10.31, 1.821, 11.695], [9.972, 9.646, 11.958], [9.453, 1.032, 5.308], [9.965, 6.981, 12.308], [4.208, 8.184, 6.313], [9.647, 2.476, 6.103], [9.791, 5.698, 13.295], [0.174, 8.198, 11.529], [3.752, 9.363, 10.626], [8.109, 4.734, 9.508], [3.072, 6.487, 8.502], [7.533, 4.379, 8.004], [9.79, 4.328, 12.479], [8.498, 3.562, 5.69], [2.8, 2.696, 7.627], [2.332, 1.64, 9.948], [1.069, 3.8, 10.649], [4.115, 7.458, 12.53], [9.347, 2.106, 7.666], [7.524, 4.675, 6.418], [10.123, 3.378, 11.227], [7.769, 8.031, 7.747], [3.725, 3.974, 10.061], [6.704, 9.218, 7.777], [0.042, 6.713, 8.934], [8.468, 8.174, 14.347], [3.265, 4.152, 5.543], [8.193, 6.123, 6.034], [9.105, 8.671, 5.507], [2.579, 3.127, 10.689], [5.76, 2.59, 12.425], [9.128, 0.41, 9.798], [6.38, 1.097, 12.308], [9.963, 10.041, 5.82], [0.976, 9.902, 5.3], [5.645, 8.907, 6.592], [2.952, 1.328, 8.492], [5.778, 0.432, 10.995], [3.043, 2.862, 12.265], [4.835, 6.478, 13.63], [3.284, 7.931, 11.248], [9.367, 0.573, 11.374], [4.406, 3.379, 12.956], [9.457, 5.648, 9.39], [2.338, 2.895, 6.071], [7.99, 0.875, 12.183], [3.556, 6.844, 10.042], [6.409, 6.993, 13.438], [3.351, 7.867, 7.666], [0.69, 3.065, 5.938], [9.98, 10.101, 7.442], [4.397, 5.188, 6.181], [4.914, 10.189, 9.891], [5.932, 9.058, 9.217], [4.708, 4.979, 12.904], [5.934, 4.643, 5.978], [2.359, 10.478, 5.915], [3.961, 5.355, 7.75], [3.424, 9.337, 5.493], [2.252, 0.192, 7.547], [2.692, 1.472, 5.321], [4.458, 0.77, 8.756], [8.807, 7.499, 6.64], [10.143, 7.243, 7.503], [4.354, 6.725, 5.566], [10.467, 7.978, 9.944], [8.797, 3.426, 10.25], [6.944, 5.516, 10.253], [9.003, 0.622, 8.223], [7.481, 0.161, 7.794], [1.765, 8.162, 11.756], [4.138, 5.298, 23.274], [5.288, 3.547, 23.699], [8.405, 8.734, 19.553], [5.878, 10.28, 18.188], [3.014, 1.734, 19.631], [0.663, 7.256, 18.154], [10.538, 3.557, 23.703], [1.722, 10.603, 20.095], [8.365, 5.711, 14.087], [1.654, 3.358, 20.028], [2.846, 3.554, 23.65], [1.31, 5.266, 18.496], [5.608, 5.298, 21.885], [9.494, 10.529, 19.872], [9.893, 8.929, 17.846], [5.607, 8.8, 21.882], [10.534, 10.556, 23.698], [0.464, 10.55, 18.491], [8.092, 10.554, 23.648], [8.134, 8.804, 21.691], [5.609, 1.801, 21.88], [9.349, 3.781, 19.26], [2.843, 10.551, 23.645], [5.877, 4.224, 16.044], [4.184, 6.884, 19.754], [2.887, 1.806, 21.69], [8.035, 0.174, 15.192], [2.885, 8.805, 21.686], [1.794, 1.706, 18.023], [5.285, 10.55, 23.695], [5.283, 7.048, 23.697], [7.103, 7.165, 20.132], [5.261, 6.668, 17.109], [1.473, 10.556, 22.172], [5.702, 3.675, 18.326], [8.136, 5.302, 21.693], [10.534, 7.053, 23.699], [6.008, 0.206, 13.632], [8.091, 7.057, 23.648], [7.318, 8.974, 17.915], [6.727, 3.55, 22.173], [8.297, 1.801, 19.486], [1.476, 3.557, 22.174], [4.233, 10.601, 19.352], [9.5, 6.911, 19.353], [8.138, 1.806, 21.692], [6.962, 10.495, 19.983], [8.095, 3.554, 23.65], [3.023, 5.29, 19.562], [4.136, 8.799, 23.271], [9.386, 8.803, 23.276], [8.116, 5.46, 19.61], [6.722, 7.05, 22.174], [9.389, 5.303, 23.277], [2.842, 7.055, 23.641], [4.141, 1.8, 23.274], [4.731, 8.47, 17.868], [0.536, 3.378, 18.223], [6.724, 10.552, 22.173], [0.357, 8.805, 21.886], [4.207, 3.407, 19.622], [6.947, 3.577, 20.01], [1.714, 7.194, 19.994], [4.156, 5.164, 17.801], [9.39, 1.806, 23.277], [3.292, 8.643, 19.538], [0.359, 1.809, 21.886], [2.887, 5.3, 21.688], [1.472, 7.054, 22.17], [6.761, 1.791, 18.136], [6.424, 2.058, 15.173], [0.357, 5.304, 21.884], [7.006, 6.924, 15.902], [5.145, 4.957, 10.493], [9.839, 6.198, 16.647], [0.697, 4.116, 16.245], [8.486, 8.747, 16.472], [6.588, 0.486, 15.092], [9.748, 1.669, 18.003], [0.574, 5.62, 15.947], [4.456, 6.604, 15.157], [4.198, 2.963, 14.528], [6.709, 5.453, 18.151], [0.492, 5.719, 14.361], [5.66, 10.346, 16.069], [7.562, 6.997, 14.51], [6.781, 7.308, 10.072], [5.199, 2.935, 15.711], [8.933, 9.816, 13.854], [1.9, 8.923, 18.094], [1.689, 6.583, 16.338], [4.538, 2.348, 16.928]]}, "run_times": ["melt and quench of 2 cells with the learned potential PET-MAD, 64 runs (164 atoms): 2,331 to 5,961 s each on 4 vCPUs (AMD EPYC, Intel Xeon).", "r²SCAN relaxation, 128 runs (164 atoms): 110 to 1,378 s each on 16 vCPUs (AMD EPYC, Intel Xeon).", "HSE06 single point, 4 runs (164 atoms): 411 to 694 s each on 16 vCPUs (AMD EPYC, Intel Xeon)."]}